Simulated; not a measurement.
{"formula": "K2Cu2Cl5", "space_group": "Ima2", "property": "relaxed structure and formation energy", "method": {"name": "r²SCAN+rVV10", "program": "dft"}, "notes": ["A learned potential took the relaxation's first steps, and DFT finished it. No distortion of lower symmetry was looked for, except any that an order of spins or orbitals brings, so the crystal may be unstable against one.", "The hull is built from a list of measured and predicted phases of these elements, in the same method. Most of those were relaxed by a learned potential and then loosely by DFT, which in a few left the potential's cell as it was.", "In our tests the cohesive energies of 22 transition metals missed by 0.4 eV per atom on average, and a compound carries its elements' errors in proportion.", "The states at the Fermi level are averaged over about 0.1 eV.", "A label such as Cu1 counts that element's sites, in the structure's order.", "The formation energy is relative to bcc K, fcc Cu and Cl₂ molecules.", "Our list of phases has no other structure of this formula, so none was compared.", "r²SCAN binds monovalent Cu in halides too weakly against divalent Cu and the metal, by 0.3 to 0.5 eV for each Cu atom in our tests against measurement. So it makes the real CuCl, CuBr and CuI unstable, and halides with less Cu too stable.", "Without a U, r²SCAN+rVV10 can turn an insulating oxide or halide with moments into a metal.", "r²SCAN+rVV10 can give a metal moments that are too large, or that the real one lacks, and can choose the wrong order."], "caution": "Some of these results are doubtful; see the notes after them.", "structure": {"cell": {"a": 20.345, "b": 6.561, "c": 6.567}, "sites": [["K", "8c", 0.1091, 0.005, 0], ["Cu", "4a", 0, 0, 0.4976], ["Cu", "4b", 0.25, 0.5824, 0.0447], ["Cl", "4b", 0.25, 0.5922, 0.4038], ["Cl", "8c", 0.0012, 0.7495, 0.2481], ["Cl", "8c", 0.1448, 0.0109, 0.4878]], "relaxed_in": "r²SCAN+rVV10", "before_relaxation": {"source": "a calculated one from the Alexandria database", "space_group": "Ima2", "cell": {"a": 20.972, "b": 6.686, "c": 6.667}, "sites": [["K", "8c", 0.1116, 0.006, 0], ["Cu", "4a", 0, 0, 0.4972], ["Cu", "4b", 0.25, 0.5772, 0.0398], ["Cl", "4b", 0.25, 0.6013, 0.3922], ["Cl", "8c", 0.0018, 0.7494, 0.2476], ["Cl", "8c", 0.1475, 0.0177, 0.4838]]}}, "values": {"formation_energy_eV_per_atom": -1.447, "energy_above_hull_meV_per_atom": 0, "cohesive_energy_eV_per_atom": 3.3, "band_gap_eV": 0.0, "states_at_fermi_level_per_eV_per_atom": 0.37, "unenhanced_sommerfeld_coefficient_mJ_per_K2_per_mol_of_atoms": 0.87, "density_g_per_cm3": 2.9, "volume_Å3_per_atom": 24.35, "magnetic_order": "ferromagnetic", "kind_of_order_is_decided_in_this_method": false, "net_moment_μB_per_formula_unit": 0.62, "dimensions_of_bonding": 3, "is_polar": true, "nearest_neighbours_Å": {"Cu–Cl": 2.26, "K–Cl": 3.0}, "neighbours": {"K": "9 Cl at 3.00 to 3.46 Å", "Cu1": "6 Cl (4 at 2.32 and 2 at 2.95 Å) [CuCl₆ octahedron, uneven bonds]", "Cu2": "4 Cl (2 at 2.26, 1 at 2.33 and 1 at 2.36 Å) [CuCl₄, with angles of 100, 101, 112 and 143°]", "Cl1": "2 Cu at 2.33 and 2.36 Å (115° apart) and 2 K at 3.00 Å", "Cl2": "2 Cu at 2.32 Å (179° apart) and 4 K (2 at 3.21 and 2 at 3.22 Å)", "Cl3": "2 Cu at 2.26 and 2.95 Å (160° apart) and 4 K at 3.26 to 3.46 Å"}, "shortest_distances_of_other_pairs_Å": {"K–Cu": 3.93, "Cu–Cu": 3.95}, "lowest_mixture_of_other_formulas": [{"formula": "KCuCl3", "space_group": "P2_1/c", "share_of_atoms": 0.444, "formation_energy_eV_per_atom": -1.425, "structure_is_from": "the Materials Project"}, {"formula": "K2CuCl3", "space_group": "Pnma", "share_of_atoms": 0.4, "formation_energy_eV_per_atom": -1.741, "structure_is_from": "the Materials Project"}, {"formula": "Cu3Cl4", "space_group": "I-42m", "share_of_atoms": 0.156, "formation_energy_eV_per_atom": -0.725, "structure_is_from": "OQMD"}], "energy_above_that_mixture_meV_per_atom": -5}, "notes_on_the_results": {"notes": ["Through its 6 Cl, Cu1 shares corners with 6 Cu (Cu–Cl–Cu 160 to 179°). Through its 4 Cl, Cu2 shares corners with 4 Cu (Cu–Cl–Cu 115 to 160°). That count leaves out K.", "The relaxed crystal is itself among the listed phases, one from Alexandria.", "The magnetic order is undecided, since the lowest states are too close to rank with confidence."], "on_the_method": {"known_error": "On compounds with a large volume per atom in our tests, it missed measured formation enthalpies by 0.06 eV per atom and volumes by 1.7% on average. Its competing phases and elements may have used any of our builds. Put on one zero, their energies agreed within 0.13 meV per atom in nine of ten, but about one magnetic run in fifty ended in another state."}}, "run_times": {"relaxation_and_ground_state": ["The learned potential PET-MAD, first guess at the structure, which DFT may not use (18 atoms): 13 s on 4 vCPUs (Intel Xeon).", "r²SCAN+rVV10 single point, 2 runs (18 atoms): 22 s (48 k-points, light settings) and 52 s (24 k-points, spin-polarised) on 4 vCPUs (Intel Xeon).", "r²SCAN+rVV10 single point, 10 runs (spin-polarised): from 12 s (18 atoms, 48 k-points, light settings) to 1.9 min (36 atoms, 120 k-points) on 16 vCPUs, summing to 5.2 min.", "r²SCAN+rVV10 relaxation (18 atoms, 120 k-points, spin-polarised, 5 steps): 26 s on 16 vCPUs (AMD EPYC).", "r²SCAN+rVV10 single point with band energies (18 atoms, 240 k-points, bands at 106 k-points, spin-polarised): 83 s on 16 vCPUs (AMD EPYC).", "Together these used 2.0 vCPU-hours."]}}